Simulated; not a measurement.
{"formula": "CdMnBr4", "space_group": "R-3m", "property": "refractive index and optical absorption", "method": {"name": "r²SCAN+U+rVV10 by independent particles, moved to HSE06's gap, without excitons, local fields, phonons or spin–orbit coupling", "program": "dft", "known_error": "We have no test on magnets, and in our tests on 54 other crystals with direct gaps over 1.2 eV, it missed the refractive index measured below the gap by 3% on average."}, "notes": ["In a magnet one shift for all transitions is crude, and those within an ion's own shell, which colour many such crystals, are missing. Local fields would lower the index and the absorption most for light polarised perpendicular to its layers. In our tests on four layered semiconductors, that index less the one within the layers was 0.2 to 0.6 too high, so a large birefringence may be half the real one, and a small one many times too small or of the wrong sign.", "The onsets share the error of HSE06's gap. We have no test on such magnets, and in our tests on 44 magnetic insulators of 3d metals HSE06 missed the measured gap by 0.7 eV on average.", "The remaining notes are on the crystal's structure and ground state.", "In our tests on five chlorides and bromides, the gap in r²SCAN with a U was up to 1.5 eV too narrow.", "r²SCAN+U+rVV10 can choose the wrong magnetic order, or give one to a crystal that really has none."], "caution": "The crystal's structure or ground state is in some doubt; see the notes after the results.", "structure": {"cell": {"a": 3.92, "c": 37.673}, "sites": [["Cd", "3a", 0, 0, 0], ["Mn", "3b", 0, 0, 0.5], ["Br", "6c", 0, 0, 0.2063], ["Br", "6c", 0, 0, 0.3757]], "relaxed_in": "r²SCAN+U+rVV10 (U = 1.7 eV on Mn)", "starting_structure": "a calculated one, made by putting other elements into a structure from the Materials Project or the Crystallography Open Database and relaxing it with the learned potential PET-OMat"}, "values": {"refractive_index_at_long_wavelengths": 1.97, "electronic_permittivity": 3.88, "refractive_index_at_589_nm": 2.02, "refractive_index_at_589_nm_by_polarisation": {"across c": 2.03, "along c": 1.99}, "birefringence_at_long_wavelengths": 0.034, "birefringence_at_589_nm": 0.037, "abbe_number": 28, "onset_of_direct_absorption_at_1_per_μm_eV": 4.63, "onset_above_band_gap_eV": 0.72, "onset_of_direct_absorption_at_10_per_μm_eV": 5.13, "direct_absorption_at_589_nm_per_μm": 0, "efficiency_of_an_ideal_solar_cell_0.5_μm_thick_by_direct_absorption_percent": 0.0}, "ground_state": {"method": "r²SCAN+U+rVV10", "program": "dft", "energy_above_hull_meV_per_atom": 3, "magnetic_order": "ferromagnetic", "kind_of_order_is_decided_in_this_method": false}, "notes_on_the_results": {"notes": ["Every transition is moved up by 0.64 eV, which makes the least direct gap 3.91 eV, as in HSE06. That is also its band gap.", "The transition across r²SCAN+U+rVV10's least direct gap, at Γ, is forbidden or nearly so: its Kane energy 2|p|²/m is under 0.01 eV. The first transition at that point whose mean Kane energy is 1 eV or more lies 0.70 eV higher.", "Direct absorption that is under 1 per μm, but can still matter in a thick piece, begins at the least direct gap of 3.91 eV.", "The polarisations' onsets lie close together: their spread, from where one reaches 1 per μm to where all do, is 0.06 eV.", "Up to 11 eV, the mean ε₂, smoothed by 0.1 eV, has peaks of 5.8 at 6.5 eV, 7.2 at 7.6 eV and 5.2 at 9.8 eV.", "The remaining notes are on the crystal's structure and ground state.", "The magnetic order is undecided, since the lowest states are too close to rank with confidence.", "The gap depends on the order: in r²SCAN+U+rVV10 and on the same k-points, another state, with opposed spins and no net moment, has a gap that is 0.07 eV wider."]}, "run_times": {"this_property": ["HSE06 single point with band energies (6 atoms, 49 k-points, bands at 3 k-points, spin-polarised): 10 s on 16 vCPUs (AMD EPYC).", "r²SCAN+U+rVV10 single point with independent-particle optics (6 atoms, 338 k-points, 169-point k-mesh for the optics, 70 bands, k·p interpolation between the k-points, spin-polarised): 89 s on 4 vCPUs (Intel Xeon).", "r²SCAN+U+rVV10 single point with independent-particle optics (6 atoms, 338 k-points, 1 k-point for the optics, 19 empty bands, spin-polarised): 74 s on 4 vCPUs (Intel Xeon).", "Together these used 14 vCPU-minutes."]}}